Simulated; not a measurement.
{"formula": "SrCa3Sn4O12", "space_group": "Pm", "property": "Mössbauer parameters", "of": {"nucleus": "119Sn"}, "method": {"name": "r²SCAN", "program": "dft", "known_error": "In our tests its isomer shifts missed 27 measured ones by 0.12 mm/s on average, and its splittings were typically a quarter off, and too large for tin(II)."}, "notes": ["The parameters are for atoms at rest. Velocities are for the γ ray of 23.87 keV. The splitting has the sign of eQVzz, for the excited level's tabulated quadrupole moment Q of −132 mb (Stone, IAEA, INDC(NDS)-0833, 2021). A site's number counts its element's sites in the structure's order.", "The isomer shift is against CaSnO₃ or SnO₂, from the density at the nucleus by a straight line that is fitted to the measured shifts of 27 sites. How well it ranks similar crystals hasn't been tested.", "Spin–orbit coupling is left out, which can move the gradients at and beside Sn. In our tests it moved some heavy elements' by next to nothing, and Bi's in Bi₂Se₃ by over half.", "Where the asymmetry is near 1, the signs and Vzz's axis say little.", "The remaining notes are on the crystal's structure and ground state.", "The gap in r²SCAN is typically 20 to 30% too narrow, by our tests."], "values": {"sites": {"Sn1": {"isomer_shift_mm_per_s": 0.07, "quadrupole_splitting_mm_per_s": 0.15, "Vzz_1e21_V_per_m2": -1.73, "asymmetry": 0.56, "Vzz_axis": "at 46° to its shortest bond (to O)"}, "Sn2": {"isomer_shift_mm_per_s": 0.08, "quadrupole_splitting_mm_per_s": -0.13, "Vzz_1e21_V_per_m2": 1.44, "asymmetry": 0.89, "Vzz_axis": "at 48° to its shortest bond (to O)"}}, "mean_isomer_shift_mm_per_s": 0.07}, "structure": {"cell": {"a": 5.567, "b": 7.949, "c": 5.7, "beta": 90.04}, "sites": [["Sr", "1a", -0.0007, 0, 0.0026], ["Ca", "1a", 0.474, 0, 0.4919], ["Ca", "1b", 0.5001, 0.5, 0.5897], ["Ca", "1b", 0.9777, 0.5, 0.0977], ["Sn", "2c", 0.4888, 0.2528, 0.0423], ["Sn", "2c", 0.9898, 0.252, 0.5448], ["O", "1a", 0.5668, 0, 0.0809], ["O", "1a", 0.8897, 0, 0.561], ["O", "1b", 0.0889, 0.5, 0.5109], ["O", "1b", 0.3877, 0.5, 1.0008], ["O", "2c", 0.1962, 0.2086, 0.2527], ["O", "2c", 0.2927, 0.1997, 0.7427], ["O", "2c", 0.6938, 0.305, 0.3367], ["O", "2c", 0.7903, 0.3024, 0.8414]], "relaxed_in": "r²SCAN", "starting_structure": "a calculated one from the Materials Project"}, "ground_state": {"method": "r²SCAN", "program": "dft", "energy_above_hull_meV_per_atom": 8, "magnetic_order": "none"}, "notes_on_the_results": {"notes": ["By Löwdin's projections, Sn1's valence shell holds 0.77 s and 1.51 p electrons, of which the p orbital along the axis of Vzz holds 0.51 electrons, and the two across it 0.50 each on average; Sn2's valence shell holds 0.77 s and 1.51 p electrons, of which the p orbital along the axis of Vzz holds 0.49 electrons, and the two across it 0.51 each on average. These counts move charge from anions to cations, so they compare only between sites with like neighbours, and to about 0.03 electron. In our tests an imbalance of under 0.2 electron followed the gradient poorly. In a few test crystals an s electron was worth about +3.6 mm/s of shift, and a p electron −0.4."]}, "run_times": {"this_property": ["r²SCAN single point with electric field gradients (20 atoms, 150 k-points): 13 s on 16 vCPUs (AMD EPYC).", "r²SCAN single point (20 atoms, 150 k-points): 21 s on 16 vCPUs (AMD EPYC).", "Together these used 9.1 vCPU-minutes."]}}